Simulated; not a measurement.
{"formula": "Y2CTe", "space_group": "P6_3/mmc", "property": "band gap", "method": {"name": "HSE06, without phonons or spin–orbit coupling, but for the values that name the coupling", "program": "dft", "known_error": "In our tests HSE06 closed several narrow gaps, of up to 0.3 eV, and an optical one of 0.75 eV. A zero can also be false where the real crystal has a lower symmetry."}, "notes": ["The calculation keeps the crystal's symmetry, so it could miss a gap that needs orbitals or charges to order, or atoms to pair."], "values": {"band_gap_eV": 0.0, "band_gap_with_spin_orbit_eV": 0.0}, "structure": {"cell": {"a": 3.854, "c": 13.965}, "sites": [["Y", "4f", "1/3", "2/3", 0.5937], ["C", "2a", 0, 0, 0], ["Te", "2c", "1/3", "2/3", 0.25]], "relaxed_in": "r²SCAN", "starting_structure": "a calculated one from the Open Quantum Materials Database"}, "ground_state": {"method": "r²SCAN", "program": "dft", "energy_above_hull_meV_per_atom": 0, "band_gap_eV": 0.0, "band_gap_with_spin_orbit_eV": 0.0, "magnetic_order": "none"}, "notes_on_the_results": {"notes": ["The valence and conduction bands overlap, by at least 0.24 eV.", "When HSE06 is made self-consistent with spin–orbit coupling, any gap is still under 0.05 eV."]}, "run_times": {"this_property": ["HSE06 single point with band energies (8 atoms, 98 k-points, bands at 2 k-points): 41 s on 16 vCPUs (AMD EPYC).", "HSE06+SOC single point with band energies (8 atoms, 98 k-points, bands at 1 k-point): 6.0 min on 16 vCPUs (Intel Xeon).", "Together these used 1.8 vCPU-hours."]}}